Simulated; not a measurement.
{"formula": "YIrAl", "space_group": "Pbcm", "property": "relaxed structure and formation energy", "method": {"name": "r²SCAN", "program": "our DFT code", "known_error": "On alloys and other crystals with few anions or none in our tests, it missed measured formation enthalpies by 0.05 eV per atom and volumes by 1.5% on average. Its competing phases and elements may have used any of our builds. Put on one zero, their energies agreed within 0.13 meV per atom in nine of ten, but about one magnetic run in fifty ended in another state."}, "notes": ["A learned potential took the relaxation's first steps, and DFT finished it. No distortion of lower symmetry was looked for, except any that an order of spins or orbitals brings, so the crystal may be unstable against one.", "The values with spin–orbit coupling rest on a further run, with no atom moved. All the others leave it out. In our tests on six compounds, our DFT code and VASP differed by 0.01 eV per atom on average in the coupling's effect on the formation energy.", "The hull is built from a list of measured and predicted phases of these elements, in the same method. Most of those were relaxed by a learned potential and then loosely by DFT, which in a few left the potential's cell as it was.", "In our tests the cohesive energies of 22 transition metals missed by 0.4 eV per atom on average, and a compound carries its elements' errors in proportion.", "The states at the Fermi level are averaged over about 0.1 eV.", "The formation energy is relative to hcp Y (ferromagnetic in r²SCAN, unlike the real metal; the moments lower that metal by about 40 meV per Y atom), fcc Ir and fcc Al."], "values": {"formation_energy_eV_per_atom": -0.989, "energy_above_hull_meV_per_atom": 25, "cohesive_energy_eV_per_atom": 5.93, "band_gap_eV": 0.0, "states_at_fermi_level_per_eV_per_atom": 0.57, "unenhanced_sommerfeld_coefficient_mJ_per_K2_per_mol_of_atoms": 1.34, "density_g_per_cm3": 8.71, "volume_Å3_per_atom": 19.59, "magnetic_order": "none", "formation_energy_with_spin_orbit_eV_per_atom": -0.975, "band_gap_with_spin_orbit_eV": 0.0, "states_at_fermi_level_with_spin_orbit_per_eV_per_atom": 0.57, "dimensions_of_bonding": 3, "is_polar": false, "nearest_neighbours_Å": {"Ir–Al": 2.53, "Y–Ir": 2.87}, "neighbours": {"Y": "5 Ir at 2.87 to 3.06 Å, 6 Al (2 at 3.11, 2 at 3.31 and 2 at 3.54 Å) and 4 Y (2 at 3.54 and 2 at 3.60 Å)", "Ir": "4 Al (2 at 2.53 and 2 at 2.63 Å) and 5 Y at 2.87 to 3.06 Å", "Al": "4 Ir (2 at 2.53 and 2 at 2.63 Å), 2 Al at 2.77 Å and 6 Y (2 at 3.11, 2 at 3.31 and 2 at 3.54 Å)"}, "shortest_distances_of_other_pairs_Å": {"Ir–Ir": 3.31}, "lowest_mixture_of_other_formulas": [{"formula": "Y6Ir5Al7", "space_group": "P6_3/mcm", "share_of_atoms": 0.6, "formation_energy_eV_per_atom": -0.984, "structure_is_by_analogy": true}, {"formula": "Y2Ir2Al", "space_group": "Immm", "share_of_atoms": 0.333, "formation_energy_eV_per_atom": -0.998, "structure_is_from": "OQMD"}, {"formula": "IrAl", "space_group": "Pm-3m", "share_of_atoms": 0.067, "formation_energy_eV_per_atom": -1.037, "structure_is_from": "the Materials Project"}], "energy_above_that_mixture_meV_per_atom": 4}, "structure": {"cell": {"a": 5.581, "b": 7.599, "c": 5.542}, "sites": [["Y", "4d", 0.1451, 0.0983, 0.25], ["Ir", "4d", 0.3411, 0.4741, 0.25], ["Al", "4c", 0.6, 0.25, 0]], "relaxed_in": "r²SCAN", "before_relaxation": {"source": "a calculated one from the Open Quantum Materials Database", "space_group": "Pbcm", "cell": {"a": 5.598, "b": 7.648, "c": 5.567}, "sites": [["Y", "4d", 0.1445, 0.0994, 0.25], ["Ir", "4d", 0.3413, 0.4727, 0.25], ["Al", "4c", 0.6032, 0.25, 0]]}}, "notes_on_the_results": {"notes": ["The crystal lies 25 meV per atom above another structure of this formula, one built by analogy with a form of CeIrAl, in space group Pnma. That structure has a formation energy of −1.014 eV per atom and 19.1 Å³ per atom, and is listed with 12 atoms in its primitive cell. On its own mesh of k-points, that structure's gap is zero in r²SCAN.", "No lower state came from starting with parallel or opposed spins."]}, "run_times": {"relaxation_and_ground_state": ["The learned potential PET-MAD, first guess at the structure, which DFT may not use (12 atoms): 13 s on 4 vCPUs (AMD EPYC).", "Our DFT code, r²SCAN single point, 8 runs (12 atoms): from 6 s (150 k-points, light settings) to 33 s (150 k-points, spin-polarised, light settings) on 4 vCPUs, summing to 2.7 min.", "Our DFT code, r²SCAN single point, 4 runs: from 10 s (12 atoms, 392 k-points) to 14 s (24 atoms, 80 k-points, spin-polarised, light settings) on 16 vCPUs, summing to 46 s.", "Our DFT code, r²SCAN relaxation (12 atoms, 200 k-points, 7 steps): 12 s on 16 vCPUs (AMD EPYC).", "Our DFT code, r²SCAN single point with band energies (12 atoms, 200 k-points, bands at 172 k-points): 9 s on 16 vCPUs (AMD EPYC).", "Our DFT code, r²SCAN single point with density of states (12 atoms, 72 k-points, 576-point k-mesh for the density of states): 15 s on 16 vCPUs (Intel Xeon).", "Our DFT code, r²SCAN+SOC single point with density of states (12 atoms, 72 k-points, 576-point k-mesh for the density of states): 31 s on 16 vCPUs (Intel Xeon).", "Together these used 42 vCPU-minutes."]}}